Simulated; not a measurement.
{"formula": "Ir2PtB2", "space_group": "I4/mmm", "property": "plasma frequency and Fermi velocity", "method": {"name": "r²SCAN", "program": "The DFT code and BoltzTraP2 26.3.1", "known_error": "In our tests on 28 metals, its plasma frequencies missed the measured ones by 13% in the median and were mostly too high, most of all in the magnets Fe and FeSn, at 1.7 and 2.6 times the measured."}, "notes": ["BoltzTraP2 interpolated the bands from 918 irreducible k-points. The sums over the Fermi surface are at 300 K, without spin–orbit coupling. The plasma frequency is Drude's, unscreened. All electrons are taken to have one mean free path λ, which isn't calculated. Correlations that make electrons heavier are left out."], "values": {"plasma_frequency_eV": 6.49, "rms_fermi_velocity_1e5_m_per_s": 6.89, "resistivity_times_mean_free_path_1e-16_ohm_m2": 8.57, "lowest_plasma_frequency_eV": 1.68, "highest_plasma_frequency_eV": 7.86, "resistivity_times_mean_free_path_along_best_axis_1e-16_ohm_m2": 5.88, "resistivity_times_mean_free_path_along_worst_axis_1e-16_ohm_m2": 102}, "structure": {"cell": {"a": 2.843, "c": 14.392}, "sites": [["Ir", "4e", 0, 0, 0.3588], ["Pt", "2a", 0, 0, 0], ["B", "4d", 0, 0.5, 0.25]], "relaxed_in": "r²SCAN", "starting_structure": "a calculated one from the Alexandria database"}, "ground_state": {"method": "r²SCAN", "program": "dft", "energy_above_hull_meV_per_atom": 64, "magnetic_order": "none"}, "notes_on_the_results": {"notes": ["The plasma frequency is 7.86 eV in the ab plane and 1.68 along c, with a root mean square of 6.49. On their own k-mesh, these sums have 0.40 states per eV and atom at the Fermi level.", "The resistivity times λ is 5.88 × 10⁻¹⁶ Ω m² in the ab plane and 102 along c, with a harmonic mean of 8.57."]}, "run_times": {"this_property": ["r²SCAN single point with band energies, 4 runs (5 atoms, 800 k-points): from 9 s (bands at 302 k-points) to 14 s (bands at 320 k-points) on 4 vCPUs (AMD EPYC), summing to 46 s.", "r²SCAN single point with band energies (5 atoms, 800 k-points, bands at 918 k-points): 7 s on 16 vCPUs (AMD EPYC).", "BoltzTraP2, band interpolation and Boltzmann transport, 3 runs (5 atoms): from 8 s (7 bands, 157 irreducible k-points) to 21 s (7 bands, 918 irreducible k-points) on 4 vCPUs (AMD EPYC), summing to 38 s.", "Together these used 7.5 vCPU-minutes."]}}